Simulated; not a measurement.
{"material": "amorphous Al₀.₈Ca₀.₂O₁.₂N₀.₁₃ on GaN", "family": "amorphous insulators on GaN and silicon carbide", "design": {"channel": "GaN", "host": "Al", "guest": "Ca", "share": 0.2, "nitrogen": 0.1}, "what": "one cell of amorphous Al₀.₈Ca₀.₂O₁.₂N₀.₁₃", "formula": "Al43Ca11N7O65", "method": "Quenched from the melt with the learned potential PET-MAD, which also gave the vibrations, and relaxed with its cell in r²SCAN (our DFT code). The gap with vibrations is from one snapshot, so its difference from the gap at rest is noisy. A gap is at Γ. It passes over one filled level for every 20 anions, and up to as many empty ones that are spread over fewer than ten atoms. The optical permittivity is from r²SCAN in VASP.", "check_against_measurements": {"summary": "Barriers for holes were compared with 18 photoemission values from three groups, mostly of simple oxides on GaN. A change of insulator within one group's values was 0.63 eV off, against 1.03 eV for predicting no change, but among the metal oxides alone it was hardly better than predicting no change. Barriers for electrons failed the same check (1.6 eV off, no better than no change), and oxynitrides, the interface's own dipole and the other properties are unchecked.", "properties": {"barrier for holes": {"bar": "missed, with an error in a change of 0.63 eV, where 0.5 was allowed and predicting no change gives 1.03", "least_change_taken_as_resolved": "0.65 eV"}}, "failed": {"barrier for electrons": "an error in a change of 1.63 eV, against a bar of 0.50 and 1.60 for predicting no change"}}, "known_limit": "Against 12 measured cases on GaN and SiC, ten of this method's conduction edges were within about 0.8 eV, as often high as low. MgO's was about 3 eV too low, and that of an oxide of Al and Ti 1.5 eV too high. So a change in the barrier for electrons between insulators was no better than predicting none.", "caveats": ["By our own rule, a cell is partly crystallised if its cations' strongest Bragg peak is over half a perfect crystal's. Glassy ones have 0.15 to 0.4 of it, and some lie between.", "The hybrid's gaps of these glasses can miss those of real films by about 2 eV either way. Silica's is 9.9 eV against a measured 8.9 (Afanas'ev and Stesmans, 2000), and MgO's barriers on GaN are 2.3 eV for holes and 0.1 for electrons, against a measured 1.2 and 2.8 (Supardan and colleagues, 2019)."], "quench_ps": 13.8, "partly_crystallised": false, "gap_ev": {"r2scan": 3.938, "hse06": 4.86, "dielectric_dependent_pbe0": 6.44, "dielectric_dependent_pbe0_with_vibrations": 6.237}, "cations": {"Al": {"anions_around": 4.209, "median_bond_angstrom": 1.793}, "Ca": {"anions_around": 6.091, "median_bond_angstrom": 2.433}}, "largest_force_left_ev_angstrom": 0.039, "structure_from_learned_potential": {"lattice_angstrom": [[11.6, 0.0, 0.0], [0.0, 11.6, 0.0], [0.0, 0.0, 11.6]], "sites_fractional": [["Al", 0.4518, 0.3455, 0.8934], ["Ca", 0.1872, 0.8626, 0.6441], ["Al", 0.1872, 0.0081, 0.1822], ["O", 0.9637, 0.5338, 0.9518], ["O", 0.5379, 0.7555, 0.9289], ["O", 0.7656, 0.2915, 0.0427], ["Al", 0.1059, 0.5202, 0.413], ["O", 0.0419, 0.9358, 0.8971], ["N", 0.4773, 0.3441, 0.6073], ["O", 0.9565, 0.7085, 0.8193], ["Al", 0.0256, 0.7806, 0.4599], ["Al", 0.129, 0.2303, 0.0296], ["O", 0.9581, 0.0716, 0.4454], ["N", 0.2733, 0.0317, 0.3105], ["Al", 0.8802, 0.3611, 0.4114], ["Al", 0.9299, 0.3731, 0.6915], ["Al", 0.4433, 0.0293, 0.5728], ["O", 0.377, 0.493, 0.16], ["Ca", 0.5314, 0.3811, 0.2002], ["O", 0.6921, 0.9201, 0.8268], ["Al", 0.6453, 0.8756, 0.683], ["Al", 0.1077, 0.0402, 0.3933], ["O", 0.5689, 0.4174, 0.8146], ["Al", 0.8785, 0.6758, 0.6806], ["O", 0.2355, 0.6135, 0.0111], ["O", 0.5979, 0.522, 0.5641], ["O", 0.5088, 0.8171, 0.7036], ["O", 0.1774, 0.3722, 0.052], ["Ca", 0.4117, 0.0114, 0.093], ["O", 0.2328, 0.0153, 0.7749], ["O", 0.0273, 0.6413, 0.4085], ["Al", 0.718, 0.0364, 0.5302], ["O", 0.6254, 0.1897, 0.1978], ["Ca", 0.0627, 0.552, 0.1263], ["O", 0.5453, 0.7276, 0.1748], ["Al", 0.5149, 0.4126, 0.4728], ["O", 0.6336, 0.1806, 0.8701], ["N", 0.847, 0.2441, 0.3004], ["O", 0.4252, 0.1167, 0.6954], ["O", 0.4262, 0.979, 0.9001], ["O", 0.7845, 0.6897, 0.2118], ["Al", 0.91, 0.6799, 0.9635], ["Al", 0.7993, 0.8288, 0.2714], ["O", 0.7639, 0.8967, 0.5808], ["O", 0.85, 0.0766, 0.9154], ["Al", 0.3036, 0.1735, 0.3687], ["Al", 0.1748, 0.2875, 0.7891], ["Al", 0.2874, 0.4711, 0.0415], ["O", 0.6103, 0.3361, 0.3855], ["Al", 0.0302, 0.5445, 0.8132], ["Al", 0.9188, 0.2148, 0.9137], ["Al", 0.9448, 0.1215, 0.5898], ["O", 0.227, 0.2683, 0.6456], ["O", 0.702, 0.0854, 0.3923], ["Ca", 0.9006, 0.9017, 0.7626], ["Ca", 0.9468, 0.9602, 0.0624], ["O", 0.1901, 0.5201, 0.2878], ["O", 0.6696, 0.5135, 0.1439], ["Al", 0.6613, 0.0349, 0.1919], ["O", 0.2482, 0.8807, 0.1201], ["O", 0.5881, 0.0016, 0.5964], ["Al", 0.6762, 0.7586, 0.8741], ["Al", 0.7007, 0.0501, 0.902], ["O", 0.0416, 0.0371, 0.2423], ["O", 0.3616, 0.4692, 0.9092], ["O", 0.163, 0.1881, 0.4367], ["Al", 0.6632, 0.6644, 0.1065], ["Al", 0.8935, 0.0793, 0.3047], ["O", 0.0266, 0.3882, 0.4201], ["Al", 0.2914, 0.8983, 0.3995], ["Al", 0.7921, 0.5376, 0.2338], ["N", 0.8066, 0.9744, 0.2114], ["O", 0.427, 0.5035, 0.3929], ["O", 0.9765, 0.232, 0.0663], ["O", 0.7959, 0.1285, 0.6182], ["Ca", 0.3474, 0.6997, 0.1706], ["O", 0.0176, 0.0316, 0.6838], ["Al", 0.6894, 0.2224, 0.3323], ["O", 0.1722, 0.5908, 0.7732], ["Al", 0.7817, 0.7844, 0.483], ["Al", 0.1246, 0.3095, 0.5268], ["N", 0.7537, 0.6744, 0.9766], ["Ca", 0.4287, 0.7171, 0.5431], ["Ca", 0.1611, 0.8012, 0.9638], ["O", 0.8923, 0.8239, 0.3891], ["O", 0.344, 0.3011, 0.3021], ["Al", 0.3538, 0.0871, 0.8228], ["O", 0.9727, 0.7774, 0.6078], ["Al", 0.6331, 0.2124, 0.0292], ["Al", 0.0943, 0.0501, 0.8156], ["O", 0.2135, 0.1158, 0.0797], ["Al", 0.3217, 0.4498, 0.2983], ["N", 0.0813, 0.1943, 0.8766], ["Al", 0.3046, 0.6072, 0.8532], ["O", 0.5392, 0.9601, 0.2339], ["O", 0.3967, 0.1493, 0.4875], ["O", 0.3311, 0.2451, 0.8532], ["O", 0.3988, 0.7944, 0.3476], ["Al", 0.3725, 0.2358, 0.6147], ["O", 0.9987, 0.2625, 0.6047], ["O", 0.7907, 0.4868, 0.3752], ["Al", 0.2378, 0.5672, 0.634], ["O", 0.382, 0.564, 0.7024], ["O", 0.9944, 0.7523, 0.0638], ["O", 0.8513, 0.3124, 0.8106], ["O", 0.6706, 0.8077, 0.3752], ["Al", 0.744, 0.5132, 0.5192], ["O", 0.3139, 0.7592, 0.8416], ["O", 0.5075, 0.2981, 0.0248], ["O", 0.1852, 0.4619, 0.5359], ["Al", 0.8737, 0.3052, 0.1522], ["O", 0.7383, 0.7393, 0.7347], ["O", 0.9152, 0.5282, 0.7057], ["Al", 0.5046, 0.4733, 0.6876], ["O", 0.8161, 0.3829, 0.5623], ["Ca", 0.7598, 0.4593, 0.9384], ["O", 0.072, 0.3996, 0.7691], ["N", 0.1373, 0.8915, 0.4441], ["Al", 0.5391, 0.8228, 0.2919], ["O", 0.3593, 0.9134, 0.5376], ["Ca", 0.6725, 0.2626, 0.7037], ["Al", 0.4438, 0.8352, 0.8434], ["O", 0.7957, 0.6501, 0.5451], ["O", 0.902, 0.4533, 0.1755], ["O", 0.6361, 0.0514, 0.0401], ["O", 0.2448, 0.6952, 0.5626]]}, "structure_after_r2scan": {"lattice_angstrom": [[11.544, 0.151, -0.042], [0.151, 11.529, -0.041], [-0.042, -0.041, 11.737]], "sites_fractional": [["Al", 0.4564, 0.3438, 0.8915], ["Ca", 0.1875, 0.8647, 0.6428], ["Al", 0.1854, 0.0083, 0.1856], ["O", 0.9662, 0.5344, 0.9508], ["O", 0.538, 0.7547, 0.9261], ["O", 0.7634, 0.2936, 0.0448], ["Al", 0.1033, 0.5175, 0.414], ["O", 0.0443, 0.9374, 0.8966], ["N", 0.4795, 0.3436, 0.6063], ["O", 0.9546, 0.7087, 0.8189], ["Al", 0.0262, 0.7809, 0.4622], ["Al", 0.1302, 0.2303, 0.0287], ["O", 0.9584, 0.0738, 0.4474], ["N", 0.2698, 0.0294, 0.3143], ["Al", 0.8779, 0.3599, 0.4114], ["Al", 0.9298, 0.3732, 0.6933], ["Al", 0.4424, 0.0261, 0.5733], ["O", 0.3734, 0.4917, 0.1612], ["Ca", 0.5358, 0.3879, 0.2004], ["O", 0.6922, 0.9217, 0.8245], ["Al", 0.645, 0.8743, 0.6824], ["Al", 0.1078, 0.0412, 0.3942], ["O", 0.5704, 0.4177, 0.8128], ["Al", 0.8762, 0.6766, 0.6792], ["O", 0.2351, 0.6132, 0.0104], ["O", 0.5937, 0.5248, 0.5627], ["O", 0.5065, 0.8211, 0.7038], ["O", 0.1789, 0.3722, 0.0497], ["Ca", 0.406, 0.0108, 0.09], ["O", 0.2367, 0.0156, 0.7733], ["O", 0.0262, 0.6421, 0.408], ["Al", 0.7203, 0.0352, 0.5332], ["O", 0.6261, 0.1882, 0.1974], ["Ca", 0.063, 0.5484, 0.125], ["O", 0.5439, 0.729, 0.1732], ["Al", 0.5131, 0.4107, 0.4724], ["O", 0.6289, 0.1856, 0.8706], ["N", 0.8465, 0.2445, 0.299], ["O", 0.4278, 0.115, 0.695], ["O", 0.4272, 0.9795, 0.9012], ["O", 0.786, 0.6914, 0.2111], ["Al", 0.9111, 0.6819, 0.9625], ["Al", 0.8011, 0.8303, 0.272], ["O", 0.7654, 0.8937, 0.5828], ["O", 0.8491, 0.0787, 0.9122], ["Al", 0.3027, 0.1714, 0.3711], ["Al", 0.1769, 0.2867, 0.7898], ["Al", 0.2893, 0.4695, 0.0394], ["O", 0.6101, 0.3355, 0.3845], ["Al", 0.0295, 0.5465, 0.8125], ["Al", 0.9206, 0.2148, 0.9128], ["Al", 0.9466, 0.1206, 0.5914], ["O", 0.2289, 0.2683, 0.6474], ["O", 0.7131, 0.0865, 0.3969], ["Ca", 0.9032, 0.903, 0.7626], ["Ca", 0.9461, 0.9605, 0.0619], ["O", 0.1844, 0.5132, 0.2889], ["O", 0.6716, 0.517, 0.142], ["Al", 0.6602, 0.033, 0.1842], ["O", 0.2475, 0.88, 0.122], ["O", 0.5889, 0.9996, 0.5925], ["Al", 0.6759, 0.7594, 0.8727], ["Al", 0.6994, 0.0529, 0.8985], ["O", 0.0394, 0.0372, 0.2446], ["O", 0.3634, 0.4688, 0.9088], ["O", 0.1627, 0.1884, 0.4397], ["Al", 0.6649, 0.6685, 0.1045], ["Al", 0.8889, 0.0779, 0.3091], ["O", 0.0237, 0.3875, 0.4248], ["Al", 0.2899, 0.896, 0.4015], ["Al", 0.7927, 0.539, 0.2347], ["N", 0.8065, 0.9744, 0.2108], ["O", 0.4242, 0.5011, 0.3902], ["O", 0.9769, 0.2321, 0.064], ["O", 0.7977, 0.1245, 0.6239], ["Ca", 0.3466, 0.6989, 0.1735], ["O", 0.0213, 0.0292, 0.6843], ["Al", 0.6898, 0.22, 0.3312], ["O", 0.1712, 0.5916, 0.7716], ["Al", 0.7814, 0.7843, 0.4809], ["Al", 0.1239, 0.3094, 0.5306], ["N", 0.7551, 0.6782, 0.977], ["Ca", 0.4309, 0.714, 0.5427], ["Ca", 0.162, 0.8005, 0.9659], ["O", 0.8917, 0.8271, 0.3911], ["O", 0.3429, 0.2963, 0.3027], ["Al", 0.3571, 0.0877, 0.8207], ["O", 0.9731, 0.7745, 0.6082], ["Al", 0.6328, 0.2149, 0.0301], ["Al", 0.0976, 0.0491, 0.8158], ["O", 0.2131, 0.1143, 0.0833], ["Al", 0.3192, 0.4453, 0.2966], ["N", 0.0839, 0.1945, 0.8767], ["Al", 0.3043, 0.6062, 0.852], ["O", 0.539, 0.961, 0.2284], ["O", 0.397, 0.1473, 0.4889], ["O", 0.3335, 0.2453, 0.8528], ["O", 0.4006, 0.7941, 0.3475], ["Al", 0.3754, 0.2359, 0.6147], ["O", 0.9996, 0.2613, 0.6083], ["O", 0.7876, 0.4884, 0.3747], ["Al", 0.237, 0.5684, 0.634], ["O", 0.3811, 0.5638, 0.7041], ["O", 0.9938, 0.7558, 0.0619], ["O", 0.8517, 0.3138, 0.8113], ["O", 0.6702, 0.809, 0.3737], ["Al", 0.7407, 0.5142, 0.5179], ["O", 0.3129, 0.7589, 0.8426], ["O", 0.5067, 0.3035, 0.0265], ["O", 0.1834, 0.4619, 0.5378], ["Al", 0.8735, 0.304, 0.1527], ["O", 0.7344, 0.737, 0.7338], ["O", 0.9122, 0.5283, 0.7067], ["Al", 0.5055, 0.4733, 0.6866], ["O", 0.8145, 0.3826, 0.5611], ["Ca", 0.7615, 0.462, 0.9404], ["O", 0.0722, 0.3998, 0.7697], ["N", 0.1362, 0.8906, 0.4446], ["Al", 0.5386, 0.8247, 0.2901], ["O", 0.3592, 0.9112, 0.5375], ["Ca", 0.6745, 0.2637, 0.7057], ["Al", 0.4416, 0.8347, 0.8422], ["O", 0.7931, 0.6504, 0.5441], ["O", 0.9033, 0.4521, 0.1763], ["O", 0.6378, 0.0527, 0.0357], ["O", 0.2464, 0.6951, 0.5618]]}, "run_times": ["r²SCAN and HSE06 on the channel's crystal in our DFT code (4 atoms): 11 s on 16 vCPUs (Intel Xeon).", "melt, quench and vibrations of the glass with PET-MAD, 6 runs (126 atoms): 2,311 to 3,061 s each on 4 vCPUs (AMD EPYC).", "r²SCAN relaxation of the glass in our DFT code, 6 runs (126 atoms): 207 to 942 s each on 16 vCPUs (Intel Xeon).", "levels of the glass in our DFT code, once with HSE06 and twice with dielectric-dependent PBE0, 6 runs (126 atoms): 254 to 383 s each on 16 vCPUs (Intel Xeon).", "melt and quench of the insulator on the channel with PET-MAD, 10 runs (305 atoms): 667 to 3,592 s each on 16 vCPUs (AMD EPYC, Intel Xeon).", "r²SCAN relaxation of the stack in our DFT code, 10 runs (395 atoms): 414 to 1,340 s each on 16 vCPUs (Intel Xeon)."]}